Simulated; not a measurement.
{"formula": "SiO2", "space_group": "Cc", "property": "lattice thermal conductivity", "of": {"temperature_K": 600}, "method": {"name": "the phonons' Boltzmann equation with three-phonon, four-phonon and isotope scattering, and wave-like tunnelling between branches, on forces from r²SCAN", "program": "The DFT code, phono3py 4.13 and FourPhonon 1.3, with our own scripts for the force constants", "known_error": "In our tests near 300 K, some in PBEsol, crystals that were too anharmonic for this method or had imaginary modes came out at 0.3 to 4 times the measured value."}, "notes": ["An element's sites are numbered in the order in which the structure lists them.", "Wavevectors q are in the reciprocal axes of the conventional cell.", "The remaining notes are on the crystal's structure and ground state.", "The gap in r²SCAN is typically 20 to 30% too narrow, by our tests."], "caution": "Some of these results are doubtful; see the notes after them.", "structure": {"cell": {"a": 5.053, "b": 8.613, "c": 8.282, "beta": 91.94}, "sites": [["Si", "4a", 0, 0.1262, 0], ["Si", "4a", 0.0026, 0.2096, 0.6257], ["O", "4a", 0.2995, 0.1562, 0.0661], ["O", "4a", 0.301, 0.2705, 0.6041], ["O", "4a", 0.4402, 0.4433, 0.0183], ["O", "4a", 0.4624, 0.328, 0.313]], "relaxed_in": "r²SCAN", "starting_structure": "a calculated one from the Materials Project"}, "values": {"conductivity_W_per_m_K": null}, "ground_state": {"method": "r²SCAN", "program": "dft", "energy_above_hull_meV_per_atom": 8, "magnetic_order": "none"}, "notes_on_the_results": {"notes": ["The conductivity isn't settled, since at 600 K the calculated widths of its phonons are on average 31.2% of their frequencies, counting none as over 100%, and we trust this perturbation theory only up to 8%. Without four-phonon scattering, whose calculated rates are unsure once they are so high, the mean width would be 15.9%. The fitted force constants give no imaginary phonon.", "The solution itself came to 2.12 W/(m K), as a mean over directions. That and the figures below may be far off, and count as no values. In our tests, crystals that were too anharmonic mostly came out at 0.4 to 0.9 times their measured conductivities, but CuI at 4 times. The force constants were fitted to the forces in 142 randomly displaced supercells, with Born charges found by perturbation theory with r²SCAN.", "By direction, the solution came to 1.94 W/(m K) along a, 2.02 along b and 2.42 along c.", "The heat capacity is 2.29 MJ/(m³ K). In displacements as large as classical thermal motion's, the cubic forces are 18% of the harmonic ones. The strongest bonds set that figure, which says little of a loosely held atom. Over all the modes, most of which carry little heat, the phonons' widths are on average 31.2% of their frequencies, and would be 15.9% without four-phonon scattering. Four-phonon collisions make 43% of the scattering of those that carry the heat.", "Half of the heat is carried by phonons below 272 cm⁻¹, and nine tenths below 684, in a spectrum that reaches 1277 and whose widest gap runs from 829 to 1081. Half is carried by free paths of over 0.41 nm, in modes that hold 12% of the heat capacity. Half is carried by phonons that are faster than 3.7 km/s, and half by those that live longer than 0.11 ps. These medians follow whichever modes still carry the heat, so more scattering can raise them.", "By frequency, in steps of 100 cm⁻¹ from zero, the shares of the heat are 15, 21, 19, 9, 4, 12, 13 and 5%, with 2% above 800. By branch, counted from the lowest at each wavevector, the first 6 carry 5, 5, 7, 6, 5 and 5%, and the other 30 together 66%.", "These are the 8 modes with the largest shares of the heat on this mesh of 770 wavevectors, each with its number of equivalent wavevectors, its frequency, speed and lifetime, and their joint share: branch 1 at q = (0, 1/5, 0), ×2, 23 cm⁻¹, 3.2 km/s, 0.96 ps, 0.3%; branch 2 at q = (0, 0, 1/7), ×2, 19 cm⁻¹, 3.5 km/s, 0.81 ps, 0.2%; branch 2 at q = (0, 1/5, 1/7), ×4, 40 cm⁻¹, 3.7 km/s, 0.28 ps, 0.2%; branch 1 at q = (4/11, 2/5, 2/7), ×4, 3 cm⁻¹, 15 km/s, 0.03 ps, 0.2%; branch 1 at q = (1/11, 1/5, 3/7), ×4, 40 cm⁻¹, 5.8 km/s, 0.17 ps, 0.2%; branch 3 at q = (0, 0, 1/7), ×2, 27 cm⁻¹, 3.6 km/s, 0.61 ps, 0.2%; branch 3 at q = (0, 1/5, 1/7), ×4, 47 cm⁻¹, 5.0 km/s, 0.14 ps, 0.2%; branch 4 at q = (1/11, 1/5, 3/7), ×4, 85 cm⁻¹, 6.2 km/s, 0.14 ps, 0.2%. The modes nearest Γ also stand for the longer waves that the mesh misses, so their shares, and those of the lowest frequencies, depend on the mesh. The four-phonon rates are sampled at random, so the lifetime and share of a mode that is scattered mostly that way can be far off.", "It would be 25% higher without four-phonon scattering, the same with one isotope of each element, and the same by relaxation times, which treat every collision as resisting the flow. Tunnelling between modes gives 80% of it, or 1.7 W/(m K), which is left out of the shares of the heat above. In grains of 100 nm, whose walls scatter every phonon, it is 2.12 W/(m K), or 100% as much. Of the heat in those grains, tunnelling aside, half is carried below 272 cm⁻¹ and nine tenths below 684, and the lowest three branches carry 17%. With the bulk crystal's tunnelling, the conductivity within such a grain is 1.94 W/(m K) along a, 2.01 along b and 2.42 along c. Tunnelling isn't calculated again for the mean values without four-phonon scattering, with one isotope of each element and in grains, but is held at 1.7 W/(m K).", "By the fitted force constants, the lowest optical mode at Γ is 43 cm⁻¹, with 75% of its kinetic energy on O (34% on O3 and 22% on O2) and 25% on Si (14% on Si2 and 10% on Si1); and the lowest mode of the waves that double the cell, at q = (1/2, 1/2, 1/2), is 17 cm⁻¹, with 73% of its kinetic energy on O (34% on O4 and 14% on O1) and 27% on Si (14% on Si1 and 13% on Si2). Under 40 cm⁻¹ the fit can be off by tens of cm⁻¹, and can hide a weak instability.", "At 600 K its phonons are strongly damped. Heat then also shifts their frequencies, which is left out, and can change the value by a third or more.", "In its harmonic spectrum, by frozen waves, a mode at Γ or on the zone's boundary is too soft, beside the calculation's noise, to be sure of its frequency or that it's real.", "The remaining notes are on the crystal's structure and ground state.", "The crystal lies 8 meV per atom above another structure of this formula, a measured one (COD 9005017) in space group P3_221."]}, "run_times": {"this_property": ["Drawing of randomly displaced supercells: 2 s on 4 vCPUs (AMD EPYC).", "r²SCAN single point, 84 runs: from 7 s (36 atoms, 6 k-points) to 20 s (48 atoms, 6 k-points) on 4 vCPUs (AMD EPYC), summing to 19 min.", "r²SCAN single point, 62 runs: from 6 s (48 atoms, 2×2×2 k-mesh) to 18 s (60 atoms, 6 k-points) on 16 vCPUs, summing to 9.1 min.", "r²SCAN DFPT permittivity and Born charges with their ground state (12 atoms, 48 k-points, further k-points of its own for the field's response): 12 s on 16 vCPUs (AMD EPYC).", "phono3py and FourPhonon, phonon Boltzmann transport with three-phonon scattering and randomly sampled four-phonon processes, after a fit of force constants to given forces (12 atoms, 770 three-phonon q-points): 6.5 min on 16 vCPUs (Intel Xeon).", "Together these used 5.5 vCPU-hours."]}}